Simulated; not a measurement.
{"formula": "Ba2InO3Br", "space_group": "P4/nmm", "property": "lattice thermal conductivity", "of": {"temperature_K": 300}, "method": {"name": "the phonons' Boltzmann equation with three-phonon, four-phonon and isotope scattering, and wave-like tunnelling between branches, on forces from r²SCAN", "program": "The DFT code, phono3py 4.13 and FourPhonon 1.3, with our own scripts for the force constants", "known_error": "In our test of r²SCAN near 300 K on 7 crystals with such strongly damped phonons, it was typically a factor of 1.4 from the measured value, and mostly too low."}, "notes": ["The crystal is taken as perfectly ordered, and any mixing of its elements on one kind of site, as in a solid solution, would usually lower the conductivity, and greatly if their masses differ widely.", "The conductivity is a mean over directions, for the perfect lattice as it is at 0 K, whether or not that survives to this temperature.", "The force constants were fitted to the forces in 72 randomly displaced supercells, with Born charges found by perturbation theory with r²SCAN.", "The strongest bonds set the cubic forces' share, which says little of a loosely held atom.", "The carriers' medians are weighted by the heat that each mode carries, and that of the free path needn't be the product of the other two. These medians follow whichever modes still carry the heat, so more scattering can raise them.", "The carriers' speed along a direction is only its part that way, and the figures that name no direction are of the mean.", "Branches are counted from the lowest at each wavevector.", "The phonons' mesh has 507 wavevectors, and a listed mode's share of the heat is that of all its equivalent wavevectors together. The modes nearest Γ also stand for the longer waves that the mesh misses, so their shares, and those of the lowest frequencies, depend on the mesh. The four-phonon rates are sampled at random, so the lifetime and share of a mode that is scattered mostly that way can be far off.", "Tunnelling between branches is in the conductivity, and is left out of the shares of the heat and of the medians.", "An element's sites are numbered in the order in which the structure lists them.", "Wavevectors q are in the reciprocal axes of the conventional cell.", "The remaining notes are on the crystal's structure and ground state.", "The gap in r²SCAN is typically 20 to 30% too narrow, by our tests."], "caution": "Some of these results are doubtful; see the notes after them.", "values": {"conductivity_W_per_m_K": 1.9, "conductivity_by_axis_W_per_m_K": {"a": 2.5, "b": 2.5, "c": 0.76}, "isotopically_pure_conductivity_W_per_m_K": 1.9, "conductivity_in_100_nm_grains_W_per_m_K": 1.6, "conductivity_by_axis_within_one_100_nm_grain_W_per_m_K": {"a": 2.1, "b": 2.1, "c": 0.62}, "frequency_below_which_heat_is_carried_in_100_nm_grains_cm-1": {"50%": 66, "90%": 339}, "percent_of_heat_by_the_lowest_three_branches_in_100_nm_grains": 42, "lattice_thermal_diffusivity_mm2_per_s": 1.0, "isochoric_heat_capacity_MJ_per_m3_K": 1.84, "heat_carriers": {"median_free_path_nm": 12, "median_speed_km_per_s": 2.0, "median_lifetime_ps": 5.9, "percent_of_heat_capacity_that_carries_half_the_heat": 1.6}, "heat_carriers_along_the_best_direction": {"median_speed_km_per_s": 1.7, "median_lifetime_ps": 5.6, "percent_of_heat_capacity_that_carries_half_the_heat": 1.2}, "heat_carriers_along_the_worst_direction": {"median_speed_km_per_s": 1.2, "median_lifetime_ps": 15, "percent_of_heat_capacity_that_carries_half_the_heat": 0.18}, "frequency_below_which_heat_is_carried_cm-1": {"50%": 48, "90%": 286}, "percent_of_heat_by_frequency_cm-1": {"0 to 50": 53, "50 to 100": 19, "100 to 150": 9, "150 to 200": 4, "200 to 250": 4, "250 to 300": 3, "300 to 350": 2, "350 to 400": 2, "over 400": 5}, "percent_of_heat_by_branch": {"1": 20, "2": 21, "3": 11, "4": 3, "5": 4, "6": 1, "7 to 42": 39}, "modes_that_carry_the_most_heat": [{"branch": 3, "at": "q = (1/13, 0, 0)", "equivalent_wavevectors": 4, "frequency_cm-1": 26, "speed_km_per_s": 4.2, "lifetime_ps": 27, "percent_of_heat": 5.5}, {"branch": 1, "at": "q = (1/13, 0, 0)", "equivalent_wavevectors": 4, "frequency_cm-1": 14, "speed_km_per_s": 2.3, "lifetime_ps": 64, "percent_of_heat": 4.0}, {"branch": 2, "at": "q = (1/13, 0, 0)", "equivalent_wavevectors": 4, "frequency_cm-1": 18, "speed_km_per_s": 3.0, "lifetime_ps": 33, "percent_of_heat": 3.5}, {"branch": 2, "at": "q = (1/13, 0, 1/3)", "equivalent_wavevectors": 8, "frequency_cm-1": 24, "speed_km_per_s": 2.5, "lifetime_ps": 18, "percent_of_heat": 2.8}, {"branch": 1, "at": "q = (1/13, 1/13, 0)", "equivalent_wavevectors": 4, "frequency_cm-1": 17, "speed_km_per_s": 2.0, "lifetime_ps": 55, "percent_of_heat": 2.3}, {"branch": 2, "at": "q = (2/13, 1/13, 0)", "equivalent_wavevectors": 8, "frequency_cm-1": 31, "speed_km_per_s": 2.7, "lifetime_ps": 15, "percent_of_heat": 1.9}, {"branch": 2, "at": "q = (2/13, 1/13, 1/3)", "equivalent_wavevectors": 16, "frequency_cm-1": 34, "speed_km_per_s": 2.2, "lifetime_ps": 11, "percent_of_heat": 1.9}, {"branch": 2, "at": "q = (1/13, 1/13, 1/3)", "equivalent_wavevectors": 8, "frequency_cm-1": 23, "speed_km_per_s": 1.9, "lifetime_ps": 23, "percent_of_heat": 1.8}], "heat_capacity_weighted_anharmonic_linewidth_percent_of_frequency": 5.9, "that_linewidth_without_four_phonon_scattering_percent": 3.1, "cubic_forces_at_classical_thermal_displacements_percent_of_harmonic": 18, "four_phonon_percent_of_heat_carrying_phonons_scattering": 21, "tunnelling_percent_of_conductivity": 15}, "structure": {"origin_choice": 2, "cell": {"a": 4.26, "c": 15.612}, "sites": [["Ba", "2c", 0.25, 0.25, 0.0912], ["Ba", "2c", 0.25, 0.25, 0.3374], ["In", "2c", 0.25, 0.25, 0.7947], ["O", "2c", 0.25, 0.25, 0.9284], ["O", "4f", 0.75, 0.25, 0.2277], ["Br", "2c", 0.25, 0.25, 0.5779]], "relaxed_in": "r²SCAN", "starting_structure": "a calculated one from the Materials Project"}, "ground_state": {"method": "r²SCAN", "program": "dft", "energy_above_hull_meV_per_atom": 0, "magnetic_order": "none"}, "notes_on_the_results": {"notes": ["The conductivity would be 36% higher without four-phonon scattering, and unchanged in the relaxation-time approximation.", "Our own correction for the longest sound waves, which phono3py's mesh samples poorly, gives 9% of the conductivity.", "The grains' walls are taken to scatter every phonon. The conductivity in grains includes 0.29 W/(m K) of tunnelling, which was calculated again with the walls' scattering added to the modes' widths. The values by axis within one grain include tunnelling.", "Tunnelling isn't calculated again for the mean values without four-phonon scattering and with one isotope of each element, but is held at 0.29 W/(m K).", "By the fitted force constants, the lowest optical mode at Γ is 38 cm⁻¹, moving the atoms mostly perpendicular to c, with 54% of its kinetic energy on Ba (37% on Ba2 and 17% on Ba1), 23% on In and 16% on Br; and the lowest mode of the waves that double the cell, at Z, is 20 cm⁻¹, moving the atoms mostly perpendicular to c, with 58% of its kinetic energy on Ba (36% on Ba1 and 22% on Ba2) and 24% on In. Under 40 cm⁻¹ the fit can be off by tens of cm⁻¹, and can hide a weak instability. A mode can be low because its atoms are heavy, so these shares needn't show which atom is held most loosely.", "At 300 K its phonons are strongly damped. Heat then also shifts their frequencies, which is left out, and can change the value by a third or more.", "A separate calculation of its harmonic spectrum, by frozen waves, found no imaginary mode at its own wavevectors."]}, "run_times": {"this_property": ["Drawing of randomly displaced supercells: 1 s on 4 vCPUs (AMD EPYC).", "r²SCAN single point, 38 runs: from 8 s (70 atoms, 3 k-points) to 21 s (70 atoms, 2×2×2 k-mesh) on 16 vCPUs (AMD EPYC), summing to 8.0 min.", "r²SCAN single point, 38 runs: from 13 s (42 atoms, 3 k-points) to 35 s (56 atoms, 4 k-points) on 4 vCPUs (AMD EPYC), summing to 13 min.", "r²SCAN DFPT permittivity and Born charges with their ground state (14 atoms, 50 k-points, further k-points of its own for the field's response): 19 s on 16 vCPUs (AMD EPYC).", "phono3py and FourPhonon, phonon Boltzmann transport with three-phonon scattering and randomly sampled four-phonon processes, after a fit of force constants to given forces (14 atoms, 507 three-phonon q-points): 2.7 min on 16 vCPUs (AMD EPYC).", "Together these used 3.8 vCPU-hours."]}}